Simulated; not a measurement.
{"formula": "Sr2ScGaO5", "space_group": "Ima2", "property": "surface energy and band edges", "of": {"face": "(1 1 0)", "terminations": ["half a plane of Sc, with SrO at 0.47 Å beneath it as cut", "half a plane of Sc, with SrO at 0.47 Å beneath it as cut"]}, "method": {"name": "r²SCAN on a slab, with HSE06 for the band edges that are marked so", "program": "dft", "known_error": "In our tests on ten faces, ionisation energies were on average 0.4 eV off in HSE06 and 0.8 in r²SCAN, and up to 1.1 and 1.7 too low (MgO), and seven faces' affinities 0.3 and 0.4 eV off on average, and up to 0.9 and 1.2; the surface energy is untested."}, "notes": ["The band edges are the crystal's own, and leave out the face's states in the gap, which either side may hold.", "The cut leaves half of one plane on each side, and a face that ends in a whole plane can have very different values.", "The cut breaks 17.3 Sr–O (2.50 to 2.72 Å) and 6.5 Sc–O (2.06 to 2.22 Å) bonds per nm², for the two new faces together.", "The slab's two sides end in the same planes, but their atoms may lie differently, so its energy and stress are their means, and any pair of numbers has one for each.", "The slab is bare and stoichiometric. A learned potential (PET-OMat) chose its cut and starting positions, from which r²SCAN relaxed it, with its middle held. A reconstruction may have been missed.", "The remaining notes are on the crystal's structure and ground state.", "The gap in r²SCAN is typically 20 to 30% too narrow, by our tests."], "caution": "Some of these results are doubtful; see the notes after them.", "structure": {"cell": {"a": 15.112, "b": 5.925, "c": 5.697}, "sites": [["Sr", "8c", 0.1116, 0.0205, 0], ["Sc", "4a", 0, 0, 0.4937], ["Ga", "4b", 0.25, 0.5722, 0.0238], ["O", "4b", 0.25, 0.6592, 0.3447], ["O", "8c", 0.012, 0.7465, 0.2459], ["O", "8c", 0.1441, 0.0663, 0.4721]], "relaxed_in": "r²SCAN", "starting_structure": "a calculated one from the Materials Project", "slab": {"atoms": 108, "thickness_A": 16.5, "surface_cell": {"a": 8.6, "b": 11.39, "gamma": 109.3}}}, "values": {"mean_surface_energy_J_per_m2": 1.37, "ionisation_energy_eV": [3.68, 3.66], "electron_affinity_eV": [0.24, 0.22], "ionisation_energy_hse06_eV": [4.37, 4.35], "electron_affinity_hse06_eV": [-0.14, -0.16], "filled_surface_states_above_valence_top_eV": 0.21, "empty_surface_states_below_conduction_bottom_eV": 1.1, "mean_tensile_surface_stress_averaged_over_directions_N_per_m": -0.2, "outer_atoms_move_out_from_slab_middle_A": [{"Sc": -0.31}, {"Sc": -0.31}]}, "ground_state": {"method": "r²SCAN", "program": "dft", "energy_above_hull_meV_per_atom": 0, "magnetic_order": "none"}, "notes_on_the_results": {"notes": ["The lowest of the face's empty states lies only 1.32 eV under the lower of the two vacuum levels. If it's on that side, it may reach well outside the face."]}, "run_times": {"this_property": ["The learned potential PET-OMat, first guess at the structure, which DFT may not use (18 atoms): 13 s on 4 vCPUs (AMD EPYC).", "The learned potential PET-OMat, screening and relaxations of candidate slabs, 6 runs (at most 128 atoms): from 2.3 min (1 face) to 5.3 min (12 faces) on 16 vCPUs, summing to 18 min.", "r²SCAN single point, 17 runs: from 13 s (36 atoms, 30 k-points) to 9.1 min (108 atoms, 35 k-points, cell with vacuum) on 16 vCPUs (AMD EPYC), summing to 33 min.", "r²SCAN single point, 6 runs (18 atoms): from 15 s (4×4×4 k-mesh) to 2.1 min (784 k-points) on 4 vCPUs, summing to 4.0 min.", "r²SCAN relaxation in a fixed cell, 2 runs (4 k-points, cell with vacuum): 54 s (72 atoms, 6 steps) and 96 s (108 atoms, 7 steps) on 16 vCPUs (AMD EPYC).", "r²SCAN single point with band energies (108 atoms, 6 k-points, bands at 17 k-points, cell with vacuum): 2.9 min on 16 vCPUs (AMD EPYC).", "r²SCAN single point with band energies, 2 runs (18 atoms, 32 k-points, bands at 1 k-point): 21 to 22 s each on 4 vCPUs (Intel Xeon).", "HSE06 single point (18 atoms, 32 k-points): 29 s on 16 vCPUs (AMD EPYC).", "HSE06 single point (72 atoms, 4 k-points, cell with vacuum): 52 min on 16 vCPUs (AMD EPYC).", "Together these used 29 vCPU-hours.", "These runs were for 6 cuts of its faces together."]}}